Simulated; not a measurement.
{"formula": "Hf2Ir6B", "space_group": "Fm-3m", "property": "Bader charges", "method": {"name": "r²SCAN, with Bader's analysis of the density", "program": "our DFT code", "known_error": "In our tests on over 100 crystals, our DFT code's and VASP's mean charges of an element differed by 0.01 e in the median, and by about 0.3 e at most, in perchlorates, where our DFT code's match a calculation with all the electrons."}, "notes": ["A Bader charge is not an oxidation state: in a salt it's usually smaller, and in an alloy it also counts how the atoms share the space.", "Our own script averages the atoms' charges, and gives any maximum of the density on a bond between two like atoms of a non-metal or metalloid to those atoms.", "Electrons between the atoms, as in an electride, count as an atom's unless the density has a maximum there.", "The values leave out spin–orbit coupling."], "values": {"mean_charges_e": {"Hf": 1.95, "Ir": -0.69, "B": 0.26}, "mean_basin_volumes_Å3": {"Hf": 11.3, "Ir": 17.1, "B": 5.0}}, "structure": {"cell": {"a": 8.047}, "sites": [["Hf", "8c", 0.25, 0.25, 0.25], ["Ir", "24e", 0.2576, 0, 0], ["B", "4a", 0, 0, 0]], "relaxed_in": "r²SCAN", "starting_structure": "a calculated one from the Open Quantum Materials Database"}, "ground_state": {"method": "r²SCAN", "program": "our DFT code", "energy_above_hull_meV_per_atom": 0, "magnetic_order": "none"}, "run_times": {"this_property": ["Our DFT code, r²SCAN single point with Bader charges (9 atoms, 9×9×9 k-mesh): 24 s on 4 vCPUs (AMD EPYC)."]}}